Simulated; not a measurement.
{"what": "Modifying a surface, as before an etch: added HCl, on hydroxylated rutile SnO₂(110), with 4.7 terminal OH and 4.7 bridging OH per nm²", "coverage": "8 HCl molecules in the cell, which is 6.2 per nm², or 4/3 for each (1×1) cell of the unreconstructed face", "series": "The coverage changes, through 1, 2, 4, 6 and 8 in the cell.", "method": "Plane-wave PAW DFT in our DFT code, with a smooth cutoff centred on 570 eV, a Γ-centred 2×2 mesh, a dipole correction, and Gaussian smearing of 0.02 eV, extrapolated to zero. Slabs and gases were relaxed in r²SCAN+rVV10. RPBE, rev-vdW-DF2 and HSE06 are single points on the r²SCAN+rVV10 structures and lattice, and of those only rev-vdW-DF2 has dispersion. The cell keeps the untreated lattice, so a modified layer can be strained. Energies have no zero-point, thermal or spin–orbit terms, and none is a barrier. Each slab's energy had a search for lower electronic states, spin-polarised ones included (a lighter one in HSE06). Each gas is the lowest of a few shapes, in each functional's own lowest spin, which needn't be the measured ground state.", "starting_surface": "Sn₄₈H₂₄O₁₀₈, over 128.8 Å². The slab was cut from the bulk crystal, with 4 trilayers, of which the lowest 2 are held. Water was split on it, at places that were sought with the learned potential PET-MAD and ranked in r²SCAN+rVV10. Its back has the same ending, which is held too. Binding on this face changes with the number of layers. On the bare slab, split water is bound about 0.1 eV (6%) more weakly than with five or six.", "search": "Basin hopping with short anneals, on the learned potentials PET-MAD-XS and PET-MAD-S (1.6), which have no spin, tried 15,916 structures, with the added atoms on the surface, in its bonds and beneath it. The lowest structures with other added elements were also tried here, first on a learned potential. The surface's own atoms could move, but none was added or lost. A structure didn't count if a molecule had come off (but for a hydride that hydrogen bonds hold), if two like added atoms had bonded, if one lay among the held atoms, or if it stood over 6 Å above the starting top. DFT calculated 16 of them and relaxed 9, with PET-MAD-S choosing the optimiser's steps. The lowest in this cell needn't be the real surface's form, nor one that it can reach.", "known_errors": "This surface's values haven't been checked against measurements. On elemental metals, r²SCAN+rVV10 overbound 14 measured adatoms by a mean 12% of their bonds (0.41 eV), and RPBE erred by 5%. Against nine measured enthalpies of reactions among main-group gases, the bare electronic energies were off by a mean 2% (0.16 eV) in r²SCAN+rVV10, 8% in RPBE, 5% in rev-vdW-DF2 and 2% in HSE06. Against four of tungsten's fluorides, which also lack spin–orbit coupling, r²SCAN+rVV10 overbound by a mean 7% (0.9 eV). Removal energies haven't been checked against measurements, and aren't etch rates. They can jump by several eV between coverages, with how well the hole heals. Of about 1,600 whose remaining atoms another calculation also reached, a fifth were over 10% lower with the rest in its lowest known form. RPBE's removal energies can be far below the others'. In one test each on Si, TiN and HfO₂, relaxing the slabs in RPBE at its own volume raised them by 1, 5 and 19% (up to 0.65 eV), which closed under a fifth of that difference. A second search, twice as hard and from another seed, ended over 0.05 eV a cell above or below the first in 3 of 78 plain overlayers, and in 33 of 76 rebuilt layers. Those 33 differed by a median 3% of the mean reaction energy (0.04 eV), and four by over 10%. On the same structures and one k-point, VASP differed from our DFT code by a mean 0.7% in both 173 reaction energies (0.01 eV) and 100 removal energies (0.03 eV).", "lowest_structure_in_r²SCAN+rVV10": "The added atoms lie on the surface, and break none of its back bonds. Still whole: 0 of the 8 HCl. Formed, and still on the surface: 4 H₂O (2 bonded to an atom of the surface) and 2 H₃O⁺.", "reaction_energies_eV (negative is downhill)": [{"reaction": "HCl(g) → HCl(surface, split or whole)", "mean_from_the_starting_surface": {"r²SCAN+rVV10": -0.96, "RPBE": -0.45, "rev-vdW-DF2": -0.86, "HSE06": -0.76}, "methods_on_its_sign": "they agree", "mean_from_6_to_8_in_the_cell": {"r²SCAN+rVV10": -0.6, "RPBE": -0.03, "rev-vdW-DF2": -0.53, "HSE06": -0.33}}], "taking_off_an_atom": {"about": "The energy to take one atom of the surface into the gas, alone or with ligands from within 5 Å. PET-MAD-S ranked up to 12 unlike atoms that have enough within that reach, mostly with only their own and the nearest others, and DFT relaxed what the easiest of those left behind. That had no further search, so each value is an upper bound on its reaction's energy in this cell. A lone atom was taken from a modified site. Bonds and moves are net changes, since a like atom can drop into the hole. Only these products were tried.", "from_this_surface": [{"leaves_as": "SnCl₄(g)", "its_unpaired_electrons_in_r²SCAN+rVV10": 0, "energy_eV": {"r²SCAN+rVV10": 5.65, "RPBE": 1.7, "rev-vdW-DF2": 4.57, "HSE06": 3.93}, "methods_on_the_sign": "they agree", "bonds_cut": {"Sn–O": 6, "Sn–Cl": 2}, "its_ligands": "It had none of its 4 ligands, and took 4 from other atoms.", "atoms_tried": 1, "largest_move_of_the_rest_Å": 3.77}, {"leaves_as": "H₂O(g)", "its_unpaired_electrons_in_r²SCAN+rVV10": 0, "energy_eV": {"r²SCAN+rVV10": 1.16, "RPBE": 0.6, "rev-vdW-DF2": 1.06, "HSE06": 0.93}, "methods_on_the_sign": "they agree", "bonds_cut": {"O–H": 1}, "net_bonds_gained_by_the_rest": {"Cl–H": 1}, "its_ligands": "It had 2 of its 2 ligands already.", "atoms_tried": 6, "largest_move_of_the_rest_Å": 1.33}]}, "the_modified_layer": {"about": "All in r²SCAN+rVV10, as means over each group. For the surface's own atoms, two numbers are the values before and after the modification. Bonds are judged by distance. A back bond joins two of the starting surface's atoms, other than H and terminal groups, and counts as broken once it's 25% longer or another atom has gone into it. ICOHP (more negative for a stronger covalent bond, and not a bond energy) and the bond order ICOBI come from our DFT code's own, still provisional projection, and compare only between bonds of the same elements. Bader's charges are left out where their basins are in doubt. Löwdin's depend on the projection, and show only trends.", "added_atoms": [{"atoms": "4 Cl, held by hydrogen bonds alone", "Bader_charge_e": -0.69, "Löwdin_charge_e": -0.49}, {"atoms": "4 Cl, bonded to 1 Sn", "height_over_those_Å": 2.39, "Bader_charge_e": -0.61, "Löwdin_charge_e": -0.35, "Cl–Sn": {"length_Å": 2.4, "ICOHP_eV": -4.98, "ICOBI": 0.65}}, {"atoms": "8 H, bonded to 1 O", "height_over_those_Å": 0.12, "Bader_charge_e": 0.63, "Löwdin_charge_e": 0.38, "H–O": {"length_Å": 1.014, "range_Å": [0.99, 1.05], "ICOHP_eV": -8.13, "ICOBI": 0.66}}], "lowest_and_highest_added_atom_over_the_starting_top_Å": [-0.06, 2.08], "mean_distance_to_the_nearest_like_added_atom_Å": {"H": 2.4, "Cl": 3.58}, "the_surface's_atoms": [{"atoms": "4 O, bonded to 1 H of the added atoms", "rise_Å": 0.76, "Bader_charge_e": [-1.24, -1.25], "change_of_Löwdin_charge_e": 0.15}, {"atoms": "2 lifted O, bonded to 2 H of the added atoms", "rise_Å": 2.64, "Bader_charge_e": [-1.24, -1.19], "change_of_Löwdin_charge_e": 0.28}, {"atoms": "4 Sn, bonded to 1 Cl of the added atoms", "rise_Å": 0.03, "Bader_charge_e": [2.6, 2.54], "change_of_Löwdin_charge_e": -0.1, "back_bonds_an_atom": {"before": 5.0, "kept": 5.0}, "kept_back_bonds": {"to": "O", "length_Å": [2.078, 2.074], "ICOHP_eV": [-4.54, -4.5], "ICOBI": [0.476, 0.477]}}], "broken_back_bonds_in_the_cell": 0, "held_by_hydrogen_bonds_alone": {"H₂O": 2, "H₃O⁺": 2, "Cl⁻": 4}}, "levels_eV": {"about": "The edges are the highest filled and lowest empty levels on the mesh, from the vacuum over the top face. The whole slab's are often states of its untreated back, so the upper half's take only levels with a third or more of their weight above about the starting slab's middle, and can jump by 1 eV or more as a level crosses that share. They are a thin slab's, which may be surface states, and aren't the bulk's ionisation energy or electron affinity.", "edges": {"r²SCAN+rVV10": {"before": {"whole_slab": [-7.49, -5.21], "upper_half": [-7.49, -5.21]}, "after": {"whole_slab": [-7.81, -6.33], "upper_half": [-7.81, -6.33]}}, "HSE06": {"before": {"whole_slab": [-8.39, -5.0], "upper_half": [-8.39, -5.0]}, "after": {"whole_slab": [-8.43, -6.17], "upper_half": [-8.43, -6.17]}}}, "rise_of_the_vacuum_level_over_the_held_atoms'_potential": {"r²SCAN+rVV10": 1.15, "RPBE": 1.14, "rev-vdW-DF2": 1.06, "HSE06": 1.19}}, "other_structures": {"others_that_r²SCAN+rVV10_relaxed_to_within_0.01_to_0.2_eV_a_cell": 1, "some_with_other_sites_or_bonds (which needn't be the next lowest)": [{"r²SCAN+rVV10_energy_above_this_one_eV_a_cell": 0.38, "added_atoms": "7 H bonded to 1 O; 4 Cl bonded to 1 Sn; 3 Cl held by hydrogen bonds alone; 1 Cl bonded to 1 H; 1 H bonded to 1 Cl. Broken bonds of the surface's own: 0."}, {"r²SCAN+rVV10_energy_above_this_one_eV_a_cell": 0.72, "added_atoms": "8 H bonded to 1 O; 4 Cl held by hydrogen bonds alone; 3 Cl bonded to 1 Sn; 1 Cl bonded to 2 Sn. Broken bonds of the surface's own: 2."}]}, "structure": {"about": "Relaxed in r²SCAN+rVV10, in Cartesian Å, and without its 126 deepest atoms.", "cell": [[11.709, 0.0, 0.0], [4.018, 10.997, 0.0], [0.0, 0.0, 34.0]], "added": ["H 11.73 9.65 18.98", "H 3.87 4.15 18.98", "H 10.30 8.80 18.94", "H 2.43 3.30 18.94", "Cl 13.48 9.37 18.64", "Cl 5.62 3.87 18.63", "Cl 9.80 7.06 18.57", "Cl 1.94 1.56 18.57", "H 7.72 6.71 18.37", "H 11.56 1.21 18.37", "Cl 8.37 10.17 16.93", "Cl 12.21 4.67 16.93", "Cl 7.23 1.03 16.93", "Cl 3.38 6.53 16.93", "H 6.52 9.17 16.84", "H 10.36 3.67 16.84"], "others": ["O 10.69 9.74 19.10", "O 2.83 4.24 19.10", "H 10.38 10.32 18.38", "H 2.51 4.82 18.38", "H 10.29 0.23 18.32", "H 6.44 5.72 18.32", "O 10.74 0.99 17.87", "O 6.90 6.48 17.87", "H 6.12 7.67 17.12", "H 9.96 2.17 17.12", "H 13.21 9.17 16.76", "H 5.34 3.67 16.76", "H 10.34 7.28 16.75", "H 2.48 1.78 16.75", "H 11.39 0.35 16.61", "H 7.54 5.85 16.61", "O 9.72 2.98 16.57", "O 5.87 8.47 16.57", "O 7.90 5.45 15.75", "O 4.05 10.94 15.75", "O 13.11 9.18 15.74", "O 5.25 3.68 15.74", "O 10.46 7.33 15.74", "O 2.60 1.84 15.74", "Sn 7.16 0.93 14.55", "Sn 3.31 6.43 14.55", "O 5.40 6.30 14.52", "O 9.24 0.80 14.52", "Sn 8.54 10.11 14.52", "Sn 12.39 4.61 14.52", "O 11.81 2.61 14.51", "O 7.96 8.11 14.51", "O 10.60 9.94 14.51", "O 2.74 4.44 14.51", "Sn 11.78 8.26 14.47", "Sn 3.92 2.77 14.47", "Sn 9.76 2.78 14.46", "Sn 5.91 8.28 14.46", "Sn 14.41 10.10 14.44", "Sn 6.54 4.60 14.44", "Sn 9.15 6.44 14.44", "Sn 1.29 0.94 14.44", "O 12.96 6.59 14.43", "O 5.09 1.09 14.43", "O 10.32 4.76 14.42", "O 6.47 10.25 14.42", "O 3.87 8.42 14.40", "O 7.72 2.93 14.40", "O 13.07 9.21 13.17", "O 5.20 3.71 13.17", "O 10.46 7.37 13.17", "O 2.60 1.87 13.17", "O 11.68 0.03 13.15", "O 7.84 5.53 13.15"]}, "run_times": ["r²SCAN+rVV10 relaxation of the starting surface in our DFT code, with other functionals' single points (180 atoms): 3,320 s on 16 vCPUs (Intel Xeon).", "r²SCAN+rVV10 relaxations of a gas in our DFT code, with other functionals' single points, 3 runs (2 to 5 atoms): 63 to 800 s each on 8 vCPUs (AMD EPYC).", "relaxations with the treatment undone, on the learned potential PET-MAD-S (1.6): 53 s on 16 vCPUs (Intel Xeon).", "HSE06 single points in our DFT code, from r²SCAN+rVV10's states (180 atoms): 2,795 s on 32 vCPUs (AMD EPYC 9755).", "basin hopping on the learned potentials PET-MAD-XS and PET-MAD-S (1.6), 2 runs (196 atoms): 10,901 to 12,491 s each on 16 vCPUs (AMD EPYC).", "r²SCAN+rVV10 relaxations of a coverage's candidates in our DFT code, with other functionals' single points (196 atoms): 5,523 s on 16 vCPUs (AMD EPYC).", "relaxations with a learned potential, and not DFT (196 atoms): 2 s on one shared H100.", "r²SCAN+rVV10 relaxations of the surfaces that products leave behind, in our DFT code, with other functionals' single points (193 atoms): 3,605 s on 16 vCPUs (AMD EPYC).", "HSE06 single points in our DFT code, from r²SCAN+rVV10's states (196 atoms): 164 s on one H100."]}